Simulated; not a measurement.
{"formula": "GdOF", "space_group": "R-3m", "property": "surface energy and band edges", "of": {"face": "(0 0 0 1)", "termination": "F, with Gd at 1.07 Å beneath it as cut"}, "method": {"name": "r²SCAN on a slab, with HSE06 for the band edges that are marked so", "program": "dft", "known_error": "Magnets with a gap are untested, and on ten faces of other crystals ionisation energies were on average 0.8 eV too low in r²SCAN and 0.4 eV off in HSE06, and up to 1.7 and 1.1 too low."}, "notes": ["The slab was started in the crystal's magnetic order, and no other was tried at the face.", "The moments are sizes, for each element's outermost atoms, however deep those lie. Each is within a sphere whose radius is about 0.4 of its atom's shortest bond, so a change in that bond at the face changes the value by that alone.", "The cut breaks 15.5 Gd–F (2.47 Å) bonds per nm², for the two new faces together.", "The slab's atoms weren't shaken in DFT, so any distortion that orders the orbitals at the face may have been missed. In our tests with a U on six faces whose ions have a choice of orbitals, shaking lowered two surface energies, by 12 and 23%.", "The slab is bare and stoichiometric. A learned potential (PET-OMat, with Tb for Gd) chose its cut and starting positions, from which r²SCAN relaxed it, with its middle held. A reconstruction may have been missed.", "The remaining notes are on the crystal's structure and ground state.", "The gap in r²SCAN is typically 20 to 30% too narrow, by our tests.", "r²SCAN can choose the wrong magnetic order, or give one to a crystal that really has none."], "values": {"surface_energy_J_per_m2": 0.49, "ionisation_energy_eV": 6.65, "electron_affinity_eV": 1.77, "ionisation_energy_hse06_eV": 7.36, "electron_affinity_hse06_eV": 0.98, "gap_at_face_eV": 4.88, "tensile_surface_stress_averaged_over_directions_N_per_m": 1.8, "outer_atoms_move_out_from_slab_middle_A": {"F": -0.02}, "moment_within_spheres_of_topmost_atoms_μB": {"Gd": 6.86}, "their_moment_within_spheres_in_the_crystal_μB": {"Gd": 6.87}}, "structure": {"cell": {"a": 3.861, "c": 19.27}, "sites": [["Gd", "6c", 0, 0, 0.2415], ["O", "6c", 0, 0, 0.1218], ["F", "6c", 0, 0, 0.3699]], "relaxed_in": "r²SCAN", "starting_structure": "a calculated one from the Materials Project", "slab": {"atoms": 18, "thickness_A": 19.3, "surface_cell": {"a": 3.86, "b": 3.86, "gamma": 120.0}}}, "ground_state": {"method": "r²SCAN", "program": "dft", "energy_above_hull_meV_per_atom": 0, "magnetic_order": "antiferromagnetic"}, "run_times": {"this_property": ["The learned potential PET-OMat, first guess at the structure, which DFT may not use (6 atoms): 8 s on 4 vCPUs (AMD EPYC).", "The learned potential PET-OMat, screening and relaxations of candidate slabs, 3 runs (at most 96 atoms): from 37 s (1 face) to 2.6 min (13 faces) on 16 vCPUs (AMD EPYC), summing to 4.2 min.", "r²SCAN relaxation in a fixed cell (12 atoms, 25 k-points, spin-polarised, cell with vacuum, 4 steps): 26 s on 4 vCPUs (AMD EPYC).", "r²SCAN relaxation in a fixed cell, 5 runs (spin-polarised, cell with vacuum): from 14 s (18 atoms, 25 k-points, 3 steps) to 61 s (36 atoms, 15 k-points, 5 steps) on 16 vCPUs (AMD EPYC), summing to 3.3 min.", "r²SCAN single point, 8 runs (spin-polarised): from 16 s (6 atoms, 144 k-points) to 55 s (24 atoms, 8 k-points, cell with vacuum) on 4 vCPUs (AMD EPYC), summing to 3.7 min.", "r²SCAN single point, 4 runs (18 k-points, spin-polarised, cell with vacuum): from 20 s (24 atoms) to 53 s (36 atoms) on 16 vCPUs (AMD EPYC), summing to 2.3 min.", "r²SCAN single point with band energies, 3 runs (spin-polarised, cell with vacuum): from 18 s (18 atoms, 36 k-points, bands at 16 k-points) to 1.8 min (36 atoms, 18 k-points, bands at 32 k-points) on 16 vCPUs (AMD EPYC), summing to 2.9 min.", "r²SCAN single point with band energies, 2 runs (6 atoms, bands at 1 k-point, spin-polarised): 8 s (64 k-points) and 9 s (108 k-points) on 4 vCPUs (AMD EPYC).", "HSE06 single point with band energies (6 atoms, 64 k-points, bands at 2 k-points, spin-polarised): 18 s on 16 vCPUs (AMD EPYC).", "HSE06 single point, 3 runs (spin-polarised, cell with vacuum): from 41 s (12 atoms, 16 k-points) to 96 s (24 atoms, 8 k-points) on 16 vCPUs (AMD EPYC), summing to 3.8 min.", "Together these used 4.8 vCPU-hours.", "These runs were for 3 cuts of its faces together."]}}